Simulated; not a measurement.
{"formula": "C22H40N14S4", "space_group": "P-1", "property": "spin–orbit splittings at the band edges", "method": {"name": "r²SCAN with spin–orbit coupling", "program": "dft", "known_error": "In our tests on 11 semiconductors with no atom heavier than tellurium, r²SCAN's split-off energies were typically 5% under the measured ones (in Carrier and Wei, arXiv:cond-mat/0403409), while its gaps are usually too narrow, and its spin splittings have had only one test against measurement (Sakano et al., arXiv:1205.3005)."}, "notes": ["The bands, and so the gap, were made self-consistent with spin–orbit coupling, with no atom moved.", "The crystal has an inversion, which with time reversal keeps every level twofold, so no band's spins are split.", "Coordinates of k are in the reciprocal axes of the conventional cell.", "The remaining notes are on the crystal's structure and ground state.", "In a crystal of molecules, the gap in r²SCAN+rVV10 was typically 35 to 45% narrower than by G₀W₀ in our tests."], "values": {"r²SCAN_gap_without_the_coupling_eV": 2.91, "r²SCAN_gap_with_the_coupling_eV": 2.91, "valence_top_at": "zone-boundary point k = (0, 0.5, 0)", "conduction_bottom_at": "zone-boundary point k = (0, 0.5, 0.5)", "valence_spin_splitting_meV": 0, "valence_spin_splitting_coefficient_α_eV_Å": 0, "conduction_spin_splitting_meV": 0, "conduction_spin_splitting_coefficient_α_eV_Å": 0}, "structure": {"cell": {"a": 7.701, "b": 9.039, "c": 11.018, "alpha": 89.23, "beta": 82.3, "gamma": 86.54}, "sites": [["C", "2i", 0.014, 0.2048, 0.1172], ["C", "2i", 0.0441, 0.8909, 0.6649], ["C", "2i", 0.0448, 0.5608, 0.2846], ["C", "2i", 0.0459, 0.0995, 0.2066], ["C", "2i", 0.214, 0.0839, 0.9749], ["C", "2i", 0.2422, 0.9769, 0.064], ["C", "2i", 0.3133, 0.0738, 0.8493], ["C", "2i", 0.3478, 0.7613, 0.395], ["C", "2i", 0.4232, 0.5698, 0.8007], ["C", "2i", 0.4276, 0.8862, 0.45], ["C", "2i", 0.4218, 0.0295, 0.4015], ["H", "2i", 0.0225, 0.6712, 0.1221], ["H", "2i", 0.0443, 0.1465, 0.3969], ["H", "2i", 0.0822, 0.7029, 0.8615], ["H", "2i", 0.0842, 1.0003, 0.6329], ["H", "2i", 0.1107, 0.4277, 0.4251], ["H", "2i", 0.1583, 0.8129, 0.6582], ["H", "2i", 0.1909, 0.5307, 0.1179], ["H", "2i", 0.2332, 0.3913, 0.281], ["H", "2i", 0.2325, 0.1164, 0.7811], ["H", "2i", 0.2463, 0.7148, 0.4611], ["H", "2i", 0.2799, 0.387, 0.8107], ["H", "2i", 0.2866, 0.7982, 0.3153], ["H", "2i", 0.3325, 0.8814, 0.0399], ["H", "2i", 0.3198, 0.5303, 0.6447], ["H", "2i", 0.3611, 0.9597, 0.8284], ["H", "2i", 0.3596, 0.0536, 0.3201], ["H", "2i", 0.3811, 0.4213, 0.9409], ["H", "2i", 0.4284, 0.1405, 0.8424], ["H", "2i", 0.4474, 0.672, 0.3691], ["H", "2i", 0.45, 0.6869, 0.6387], ["N", "2i", 0.0898, 0.5909, 0.1659], ["N", "2i", 0.0964, 0.1977, 0.0027], ["N", "2i", 0.1336, 0.4498, 0.3337], ["N", "2i", 0.1603, 0.9838, 0.1777], ["N", "2i", 0.3475, 0.4545, 0.858], ["N", "2i", 0.3969, 0.5973, 0.6854], ["N", "2i", 0.493, 0.1411, 0.4504], ["S", "2i", 0.123, 0.3392, 0.6294], ["S", "2i", 0.4512, 0.3189, 0.1267]], "relaxed_in": "r²SCAN+rVV10", "starting_structure": "a measured one from the Crystallography Open Database"}, "ground_state": {"method": "r²SCAN+rVV10", "program": "dft", "energy_above_hull_meV_per_atom": 122, "magnetic_order": "none"}, "notes_on_the_results": {"notes": ["Without the coupling, neither edge is a threefold level that lies clear of the other bands, so no split-off energy is given."]}, "run_times": {"this_property": ["r²SCAN single point, 2 runs (80 atoms): 11 s (12 k-points) and 39 s (60 k-points) on 16 vCPUs (Intel Xeon).", "r²SCAN single point with band energies, 3 runs (80 atoms, 12 k-points): from 21 s (bands at 65 k-points) to 28 s (bands at 16 k-points) on 16 vCPUs, summing to 70 s.", "r²SCAN+SOC single point with band energies (80 atoms, 12 k-points, with a search for the band edges over many further k-points): 52 s on 16 vCPUs (Intel Xeon).", "Together these used 46 vCPU-minutes."]}}